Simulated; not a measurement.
{"formula": "Cu3FeSe4", "space_group": "P-43m", "property": "band gap", "method": {"name": "HSE06, without phonons or spin–orbit coupling", "program": "dft", "known_error": "In our tests HSE06 and r²SCAN disagreed on which magnets are half-metals, as on Co₂MnSi and Co₂FeSi, and we have no test of one spin's gap against measurement."}, "notes": ["HSE06 exaggerates a metal's splitting of the spins, and can make a half-metal of one that really has no such gap, or no moments.", "The calculation keeps the crystal's symmetry, so it could miss a gap that needs orbitals or charges to order, or atoms to pair.", "The remaining notes are on the crystal's structure and ground state.", "Without a U, r²SCAN can turn an insulating sulfide or selenide with moments into a metal, as r²SCAN did GaV₄S₈ in our tests, though most such metals had no gap in HSE06 either.", "r²SCAN can give a metal moments that are too large, or that the real one lacks, and can choose the wrong order."], "caution": "The crystal's structure or ground state is in some doubt; see the notes after the results.", "structure": {"cell": {"a": 5.528}, "sites": [["Cu", "3c", 0, 0.5, 0.5], ["Fe", "1b", 0.5, 0.5, 0.5], ["Se", "4e", 0.2513, 0.2513, 0.2513]], "relaxed_in": "r²SCAN", "starting_structure": "a calculated one, made by putting other elements into a structure from the Materials Project or the Crystallography Open Database and relaxing it with the learned potential PET-OMat"}, "values": {"band_gap_eV": 0.0, "gap_of_one_spin_eV": 1.76}, "ground_state": {"method": "r²SCAN", "program": "dft", "energy_above_hull_meV_per_atom": 3, "band_gap_eV": 0.0, "magnetic_order": "ferromagnetic"}, "notes_on_the_results": {"notes": ["It is a half-metal in HSE06: the minority spin has a gap of 1.76 eV, with the Fermi level about 0.2 eV above the gap's lower edge.", "In r²SCAN it isn't a half-metal.", "The remaining notes are on the crystal's structure and ground state.", "The Fe ions lie on a symmetry axis and, by a rough count from the net moment, may have their d level partly filled. Uniform strains that split it led to no clearly lower state, but no run started from a Jahn–Teller distortion that alternates from ion to ion. So r²SCAN could have missed a gap that needs such a distortion, or an order of the orbitals or charges."]}, "run_times": {"this_property": ["HSE06 single point with band energies, 2 runs (8 atoms, 5×5×5 k-mesh, bands at 5 k-points, spin-polarised): 73 to 92 s each on 16 vCPUs (Intel Xeon).", "PBEsol+U single point, 4 runs (8 atoms, 3×3×3 k-mesh, spin-polarised): 8 to 19 s each on 4 vCPUs (Intel Xeon), summing to 55 s.", "PBEsol+U search for the lowest filling of the orbitals (8 atoms, 3×3×3 k-mesh, spin-polarised, light settings): 15 s on 4 vCPUs (Intel Xeon).", "Together these used 49 vCPU-minutes."]}}